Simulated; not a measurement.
{"formula": "Tl3Np2VSe6", "space_group": "C2/m", "property": "Bader charges", "method": {"name": "r²SCAN+rVV10, with Bader's analysis of the density", "program": "our DFT code", "known_error": "In our tests on over 100 crystals, our DFT code's and VASP's mean charges of an element differed by 0.01 e in the median, and by about 0.3 e at most, in perchlorates, where our DFT code's match a calculation with all the electrons."}, "notes": ["A Bader charge is not an oxidation state: in a salt it's usually smaller, and in an alloy it also counts how the atoms share the space.", "Our own script averages the atoms' charges, and gives any maximum of the density on a bond between two like atoms of a non-metal or metalloid to those atoms.", "Electrons between the atoms, as in an electride, count as an atom's unless the density has a maximum there.", "The values leave out spin–orbit coupling.", "The remaining notes are on the crystal's structure and ground state.", "A partly filled 5f shell has several states in r²SCAN, and a calculation can end in one that is up to 0.1 eV per atom above the lowest, with another gap and another ranking of the magnetic orders.", "The ground state's moments on neptunium are the spins alone, without the orbital moments that spin–orbit coupling brings. The real moments on neptunium, and their order, may be quite different, or they may vanish.", "r²SCAN puts the filled 5f levels of neptunium too high and the empty ones too low, which can close a gap, and then makes its magnetic order unreliable.", "The ground state's two gaps alone don't show whether spin–orbit coupling has inverted the bands.", "r²SCAN+rVV10 can give a metal moments that are too large, or that the real one lacks, and can choose the wrong order."], "caution": "The crystal's structure or ground state is in some doubt; see the notes after the results.", "structure": {"cell": {"a": 7.093, "b": 12.165, "c": 8.039, "beta": 106.63}, "sites": [["Tl", "2a", 0, 0, 0], ["Tl", "4g", 0, 0.3282, 0], ["Np", "4h", 0, 0.1669, 0.5], ["V", "2d", 0, 0.5, 0.5], ["Se", "4i", 0.255, 0, 0.7065], ["Se", "8j", 0.2244, 0.343, 0.7005]], "relaxed_in": "r²SCAN+rVV10", "starting_structure": "a calculated one from the Alexandria database"}, "values": {"mean_charges_e": {"Tl": 0.56, "Np": 1.8, "V": 1.29, "Se": -1.09}, "mean_basin_volumes_Å3": {"Tl": 30.2, "Np": 21.2, "V": 12.7, "Se": 31.1}}, "ground_state": {"method": "r²SCAN+rVV10", "program": "our DFT code", "energy_above_hull_meV_per_atom": 33, "magnetic_order": "ferromagnetic", "kind_of_order_is_decided_in_this_method": false}, "notes_on_the_results": {"notes": ["The remaining notes are on the crystal's structure and ground state.", "The magnetic order is undecided, since the lowest states are too close to rank with confidence.", "The ground state's bands, in r²SCAN+rVV10, touch or overlap only slightly, and that functional can close a real gap."]}, "run_times": {"this_property": ["Our DFT code, r²SCAN+rVV10 single point with Bader charges (12 atoms, 288 k-points, spin-polarised): 3.9 min on 16 vCPUs (Intel Xeon)."]}}